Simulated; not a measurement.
{"formula": "LiLuMnO3", "space_group": "Cmcm", "property": "magnetic ground state among collinear orders", "method": {"name": "r²SCAN+U (U = 1.7 eV on Mn)", "program": "dft", "known_error": "On oxides and halides with a U in our tests, it told rightly whether a magnet has a net moment or is an antiferromagnet in 158 of 184, missed measured ordered moments by 0.3 μB on average, and gave an order to 10 of 11 that really have none. Its competing phases and elements may have used any of our builds. Put on one zero, their energies agreed within 0.13 meV per atom in nine of ten, but about one magnetic run in fifty ended in another state."}, "notes": ["The moments are spins alone, and a site's is that within a sphere whose radius is about 0.4 of its atom's shortest bond.", "A label such as O2 counts that element's sites, in the structure's order.", "In our tests on oxides of divalent Mn or Ni, the gap in r²SCAN with a U was mostly too narrow, by up to 1.8 eV."], "caution": "Some of these results are doubtful; see the notes after them.", "structure": {"cell": {"a": 3.592, "b": 10.316, "c": 9.357}, "sites": [["Li", "4c", 0, 0.2785, 0.25], ["Lu", "4a", 0, 0, 0], ["Mn", "4c", 0, 0.5278, 0.25], ["O", "4c", 0, 0.0972, 0.25], ["O", "8f", 0, 0.3969, 0.0892]], "relaxed_in": "r²SCAN+U (U = 1.7 eV on Mn)", "starting_structure": "a calculated one from the Open Quantum Materials Database"}, "values": {"magnetic_order": "antiferromagnetic", "kind_of_order_is_decided_in_this_method": true, "net_moment_μB_per_formula_unit": 0.0, "site_moments_μB": {"Mn": [3.74, -3.74], "O2": [0.06, -0.06]}, "list_of_orders": [{"order": "the ground state's order (spins opposed in all of the Mn–Mn pairs at 3.60 Å, all at 4.72 Å and half at 5.48 Å)", "energy_meV_per_magnetic_atom": -94}, {"order": "spins opposed in all of the Mn–Mn pairs at 3.60 Å, half at 4.72 Å and half at 5.48 Å", "energy_meV_per_magnetic_atom": -86}, {"order": "spins opposed in all of the Mn–Mn pairs at 3.60 Å, none at 4.72 Å and half at 5.48 Å", "energy_meV_per_magnetic_atom": -77}, {"order": "spins opposed in half of the Mn–Mn pairs at 3.60 Å, all at 4.72 Å and 1/4 at 5.48 Å", "energy_meV_per_magnetic_atom": -62}, {"order": "parallel spins", "energy_meV_per_magnetic_atom": 0}]}, "ground_state": {"method": "r²SCAN+U", "program": "dft", "energy_above_hull_meV_per_atom": 336}, "notes_on_the_results": {"notes": ["By their coarse meshes of k-points, the list's energies can be several meV off.", "Spins are opposed in all of the Mn–Mn pairs at 3.59 Å and in all at 4.71 Å. The spins form alternating (112) layers, 2.7 Å apart.", "This is the lowest state found from 11 collinear starts. The list's distances and energies, per Mn, are from rougher runs with fewer k-points, on the structure relaxed from parallel spins. With the two compared states relaxed and with the full k-points, this state lies 97 meV per Mn below parallel spins. The list leaves out further states, from −61 up."]}}